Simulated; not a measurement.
{"formula": "Cs2LiScCl6", "space_group": "R-3m", "property": "point defect", "of": {"defect": "Mg on Li's site"}, "method": {"name": "r²SCAN+rVV10 supercell at one k-point, searched from several starting structures in PBEsol, corrected for its size, and set against HSE06's band edges", "program": "VASP 6.6.1, with our DFT code for the band edges and the permittivity, and pydefect 0.10.1 for the correction"}, "notes": ["Charges from +1 to −1 were calculated, in a supercell of 60 atoms whose images lie 12.5 Å apart. There, at one mean-value k-point, away from Γ, VASP relaxed nine defect structures with PBEsol, and then, with r²SCAN+rVV10, the best at each charge that the defect held. A relaxation stops, often at its first step in the second functional, once it is predicted to gain under 4 meV more in the first or 8 meV in the second, and that gain is counted. One that runs out of steps may have up to 50 meV left. The size correction (after Kumagai and Oba) uses a static permittivity of 7.4 to 8.5 by axis.", "The remaining notes are on the crystal's structure and ground state.", "The gap of a halide in r²SCAN+rVV10 is typically 25 to 35% too narrow, by our tests."], "caution": "Some of these results are doubtful; see the notes after them.", "structure": {"cell": {"a": 7.224, "c": 35.647}, "sites": [["Cs", "6c", 0, 0, 0.1261], ["Cs", "6c", 0, 0, 0.2893], ["Li", "6c", 0, 0, 0.4109], ["Sc", "3a", 0, 0, 0], ["Sc", "3b", 0, 0, 0.5], ["Cl", "18h", 0.1588, 0.8412, 0.4583], ["Cl", "18h", 0.1627, 0.8373, 0.0401]], "relaxed_in": "r²SCAN+rVV10", "starting_structure": "a measured one from the Crystallography Open Database"}, "values": {"host_band_gap_eV": 5.41, "stable_charges": [1, 0], "further_charges_may_be_stable": true, "transition_levels": [{"charges": "+1/0", "above_valence_band_eV": 4.17, "below_conduction_band_eV": 1.24, "kind": "electron localised at the defect"}], "formation_energy_with_fermi_level_at_valence_band_top_eV": {"+1": -4.28, "0": -0.1}, "formation_energy_with_fermi_level_in_mid_gap_eV": -1.57, "growth_for_these_energies": {"favours_the_defect": "most", "chemical_potentials_from_elements_at_0_K_eV": {"Mg": 0.0, "Li": -0.97}, "in_equilibrium_with": ["elemental Mg", "solid Cs₃Sc₂Cl₉ from the Materials Project", "solid CsMgCl₃ from the Materials Project"]}, "unpaired_electrons": {"+1": 0, "0": 1}, "capture_of_a_carrier": {"charge_before": 0, "captures": "hole", "zero_phonon_line_eV": 4.17, "relaxation_energy_eV": 0.82, "mean_phonon_energy_meV": 34, "huang_rhys_factor": 24.6, "classical_barrier_to_nonradiative_capture_eV": 3.4, "emission_peak_if_radiative_eV": 3.35, "emission_width_at_300_K_eV": 0.52}}, "ground_state": {"method": "r²SCAN+rVV10", "program": "our DFT code", "energy_above_hull_meV_per_atom": 0, "magnetic_order": "none"}, "notes_on_the_results": {"notes": ["Aligned by the mean electrostatic potential, HSE06's valence-band top lies 0.57 eV below r²SCAN+rVV10's, and its conduction-band bottom 0.54 eV above r²SCAN+rVV10's, whose gap is 4.31 eV with the supercell's settings. Unless it is said below, a deep level stays put while those edges move, so its depth changes by that edge's shift.", "At the level (+1/0) the electron is localised on a single Sc (one with 6 Cl neighbours). Its energy is taken from the orbital that it fills, in the distorted cell with that orbital empty, since r²SCAN would spread it out, and moves with the conduction-band bottom from r²SCAN to HSE06. It isn't known whether the defect can turn negative, since no starting structure put a second electron into the first one's distortion.", "At a charge of +1, it has 6 Cl at 2.45 to 2.54 Å, where Li had 6 Cl at 2.52 to 2.61 Å. At a charge of 0 the defect has the localised electron. 91% of its orbital is on one Sc. The Sc's 6 bonds to Cl, of 2.44 to 2.54 Å, lengthen by between 0.08 and 0.11 Å. Farther out, one Li at 3.14 Å moves most, by 0.20 Å inwards.", "At a charge of 0 the defect can capture a hole from the valence-band top, which frees 4.17 eV. The atoms then move, by 3.3 amu^½ Å in mass-weighted distance, and give 0.82 eV to phonons, so the emission peaks at 3.35 eV. Of that relaxation, 0.32 eV is the correction for the cell's size, mostly for the ions' polarisation beyond it. The motion and its forces are only those within the cell. By the forces that set off that motion, the phonons' mean energy is 34 meV, and so the Huang–Rhys factor is 25. That makes the band 0.39 eV wide at half its height in the cold, and 0.52 eV at 300 K. The two states' parabolas cross 3.4 eV up, which is the classical barrier to capture without light. Any error in HSE06's gap passes into these energies. Stiff modes rule the phonons' mean energy, so the Huang–Rhys factor is a lower bound. The hole is taken from its band's edge, though by this method it first traps itself in this crystal, by 0.81 eV, which would lower the zero-phonon line by as much. In our tests in GaN, this method's emission peaks were 0.15 to 0.9 eV too low.", "At a charge of −1 the extra electrons spread widely from each of the search's usual starting structures that settled in PBEsol, whose conduction band lies too low. A DX centre isn't ruled out.", "By this method an electron also traps itself in the perfect crystal, by 0.75 eV, so no more than the rest of its depth binds it to the defect.", "Cl₂ is taken as no richer than at 1000 K and 1 bar, and all else is at 0 K. With the Fermi level less than 4.28 eV above the valence-band top its energy is below zero, so it would form until it had pushed the Fermi level back.", "Only the nearest neighbours are listed, so longer bonds may be left out. HSE06 often makes so wide a gap too narrow, by a few tenths of an eV or, in the widest, by over 2 eV, so levels may lie further from one edge or both than is given, and one just inside the true gap may be missed. The edges' error also passes into the formation energies of charged states, and of those with a shallow or localised carrier."], "on_the_method": {"known_error": "Twenty donors' levels were 0.15 eV from measured ones on average, but the seven deeper than 0.1 eV were 0.4 off and the worst 1.4; formation energies were 0.5 eV off for Schottky and Frenkel pairs, nearly all in halides, and a like calculation of neutral oxygen vacancies was 0.8 eV off."}}, "run_times": {"this_property": ["Our DFT code, r²SCAN single point, 2 runs (20 atoms): 8 s (25 k-points) and 22 s (108 k-points) on 4 vCPUs (AMD EPYC).", "Our DFT code, r²SCAN single point with band energies (20 atoms, 25 k-points, bands at 26 k-points): 11 s on 16 vCPUs (AMD EPYC).", "Our DFT code, r²SCAN single point with band energies (20 atoms, 25 k-points, bands at 3 k-points): 10 s on 4 vCPUs (AMD EPYC).", "Our DFT code, HSE06 single point (20 atoms, 16 k-points): 31 s on 16 vCPUs (AMD EPYC).", "Our DFT code, r²SCAN single point with band energies (20 atoms, 32 k-points, bands at 4 k-points): 24 s on 4 vCPUs (Intel Xeon).", "Our DFT code, r²SCAN DFPT Γ-point phonons, permittivity and Born charges with their ground state (20 atoms, 25 k-points, further k-points of its own for the field's response): 31 s on 16 vCPUs (AMD EPYC).", "pydefect, finite-size charge corrections, 14 runs: 2 to 3 s each on 4 vCPUs (AMD EPYC), summing to 41 s.", "Its runs, timed or not, include those on the perfect crystal, and any on an element, but not those behind its hull of competing phases."]}}